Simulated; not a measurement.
{"formula": "PtCu3", "space_group": "Pm-3m", "property": "relaxed structure and ground state", "method": {"name": "revPBE", "program": "dft", "in_general": "The crystal is relaxed with density functional theory in a plane-wave PAW code, using revPBE, a GGA functional, with spin. DFT starts from a learned potential's guess (PET-MAD or PET-OMat) where that lies near the starting structure, and from the starting structure too where the guess goes far. A few collinear magnetic orders are tried wherever a moment survives, and the relaxation keeps the starting symmetry unless such an order lowers it. All this is at 0 K, for perfectly ordered crystals, without zero-point energy, spin–orbit coupling, a Hubbard U or long-range dispersion forces."}, "structure": {"cell": {"a": 3.753}, "sites": [["Pt", "1a", 0, 0, 0], ["Cu", "3c", 0, 0.5, 0.5]], "relaxed_in": "revPBE", "starting_structure": "a calculated one from the Materials Project", "before_relaxation": {"space_group": "Pm-3m", "cell": {"a": 3.683}, "sites": [["Pt", "1a", 0, 0, 0], ["Cu", "3c", 0, 0.5, 0.5]]}}, "values": {"volume_Å3_per_atom": 13.21, "density_g_per_cm3": 12.12, "formation_energy_eV_per_atom": -0.139, "band_gap_eV": 0.0, "magnetic_order": "none"}, "notes_on_the_results": {"notes": ["Relaxed PtCu₃: space group Pm-3m, 4 atoms in the primitive cell, 13.21 Å³ per atom, 12.12 g/cm³", "Neighbours: Pt has 12 Cu at 2.65 Å [cuboctahedron]. Cu has 4 Pt at 2.65 Å and 8 Cu at 2.65 Å [cuboctahedron]. The shortest Pt–Pt distance is 3.75 Å.", "Formation energy: −0.139 eV per atom, from fcc Pt (space group Fm-3m) and fcc Cu (space group Fm-3m).", "Magnetism: no moments. No lower state came from starting with parallel spins.", "Band gap (revPBE): none, so it is a metal. The density of states at the Fermi level, averaged over about 0.1 eV, is 0.43 per eV per atom."]}, "run_times": {"this_calculation": ["revPBE single point, 4 runs (4 atoms): from 4 s (256 k-points, spin-polarised) to 4 s (686 k-points, spin-polarised, light settings) on 4 vCPUs (AMD EPYC), summing to 16 s.", "revPBE relaxation, 2 runs (4 atoms): 5 s (686 k-points, 5 steps) and 8 s (4,000 k-points, 4 steps) on 4 vCPUs (AMD EPYC).", "revPBE single point with band energies (4 atoms, 864 k-points, bands at 146 k-points): 5 s on 4 vCPUs (AMD EPYC).", "Together these used 2.3 vCPU-minutes."]}}